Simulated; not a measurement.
{"formula": "Sr4Al3Ge", "space_group": "Pmm2", "property": "relaxed structure and formation energy", "method": {"name": "r²SCAN", "program": "dft", "known_error": "On alloys and other crystals with few anions or none in our tests, it missed measured formation enthalpies by 0.05 eV per atom and volumes by 1.5% on average. Its competing phases and elements may have used any of our builds. Put on one zero, their energies agreed within 0.13 meV per atom in nine of ten, but about one magnetic run in fifty ended in another state."}, "notes": ["A learned potential took the relaxation's first steps, and DFT finished it. No distortion of lower symmetry was looked for, except any that an order of spins or orbitals brings, so the crystal may be unstable against one.", "The hull is built from a list of measured and predicted phases of these elements, in the same method. Most of those were relaxed by a learned potential and then loosely by DFT, which in a few left the potential's cell as it was.", "The states at the Fermi level are averaged over about 0.1 eV.", "A label such as Sr1 counts that element's sites, in the structure's order.", "The formation energy is relative to fcc Sr (ferromagnetic in r²SCAN, unlike the real metal; the moments lower that metal by about 8 meV per Sr atom), fcc Al and diamond Ge.", "Our list of phases has no other structure of this formula, so none was compared."], "caution": "Some of these results are doubtful; see the notes after them.", "structure": {"cell": {"a": 4.436, "b": 4.83, "c": 12.078}, "sites": [["Sr", "1a", 0, 0, 0], ["Sr", "1b", 0, 0.5, 0.4967], ["Sr", "1c", 0.5, 0, 0.2766], ["Sr", "1d", 0.5, 0.5, 0.788], ["Al", "1a", 0, 0, 0.7001], ["Al", "1b", 0, 0.5, 0.1962], ["Al", "1c", 0.5, 0, 0.5838], ["Ge", "1d", 0.5, 0.5, 0.0724]], "relaxed_in": "r²SCAN", "before_relaxation": {"source": "a calculated one from the Alexandria database", "space_group": "Pmm2", "cell": {"a": 4.453, "b": 4.836, "c": 12.059}, "sites": [["Sr", "1a", 0, 0, 0], ["Sr", "1b", 0, 0.5, 0.4969], ["Sr", "1c", 0.5, 0, 0.2784], ["Sr", "1d", 0.5, 0.5, 0.7876], ["Al", "1a", 0, 0, 0.7001], ["Al", "1b", 0, 0.5, 0.1981], ["Al", "1c", 0.5, 0, 0.5834], ["Ge", "1d", 0.5, 0.5, 0.0726]]}}, "values": {"formation_energy_eV_per_atom": -0.362, "energy_above_hull_meV_per_atom": 64, "cohesive_energy_eV_per_atom": 3.09, "band_gap_eV": 0.0, "states_at_fermi_level_per_eV_per_atom": 0.65, "unenhanced_sommerfeld_coefficient_mJ_per_K2_per_mol_of_atoms": 1.54, "density_g_per_cm3": 3.23, "volume_Å3_per_atom": 32.35, "magnetic_order": "ferromagnetic", "kind_of_order_is_decided_in_this_method": false, "net_moment_μB_per_formula_unit": 0.52, "dimensions_of_bonding": 3, "is_polar": true, "nearest_neighbours_Å": {"Al–Al": 2.63, "Al–Ge": 2.67, "Sr–Al": 3.38, "Sr–Ge": 3.39}, "neighbours": {"Sr1": "3 Al (2 at 3.38 and 1 at 3.62 Å), 4 Ge at 3.39 Å and 6 Sr (2 at 4.01 and 4 at 4.16 Å)", "Sr2": "7 Al (6 at 3.44 and 1 at 3.63 Å) and 6 Sr (2 at 4.16 and 4 at 4.22 Å)", "Sr3": "5 Al (4 at 3.42 and 1 at 3.71 Å), 2 Ge at 3.45 Å and 6 Sr (2 at 4.01 and 4 at 4.22 Å)", "Sr4": "1 Ge at 3.44 Å, 6 Al at 3.45 Å and 6 Sr at 4.16 Å", "Al1 and Al3": "2 Al at 2.63 Å (115° apart) and 7 Sr at 3.44 to 3.71 Å", "Al2": "2 Ge at 2.67 Å (112° apart) and 7 Sr (2 at 3.38, 4 at 3.42 and 1 at 3.63 Å)", "Ge": "2 Al at 2.67 Å (112° apart) and 7 Sr (4 at 3.39, 1 at 3.44 and 2 at 3.45 Å)"}, "lowest_mixture_of_other_formulas": [{"formula": "Sr7Al10", "space_group": "R-3m", "share_of_atoms": 0.531, "formation_energy_eV_per_atom": -0.29, "structure_is_by_analogy": true}, {"formula": "Sr2Ge", "space_group": "Pnma", "share_of_atoms": 0.375, "formation_energy_eV_per_atom": -0.649, "structure_is_from": "the Materials Project"}, {"formula": "SrAl2", "space_group": "Imma", "share_of_atoms": 0.094, "formation_energy_eV_per_atom": -0.3, "structure_is_from": "the Materials Project"}], "energy_above_that_mixture_meV_per_atom": 64}, "notes_on_the_results": {"notes": ["The magnetic order is undecided, since no order with opposed spins was tried. DFT often gives a metal weak moments that the real one lacks, so this one's may not be real."]}, "run_times": {"relaxation_and_ground_state": ["The learned potential PET-MAD, first guess at the structure, which DFT may not use (8 atoms): 16 s on 4 vCPUs (AMD EPYC).", "r²SCAN single point, 5 runs (8 atoms): from 11 s (120 k-points, light settings) to 25 s (120 k-points, spin-polarised, light settings) on 4 vCPUs, summing to 95 s.", "r²SCAN single point (8 atoms, 336 k-points, spin-polarised): 36 s on 16 vCPUs (AMD EPYC).", "r²SCAN relaxation (8 atoms, 168 k-points, spin-polarised, 6 steps): 27 s on 16 vCPUs (AMD EPYC).", "r²SCAN single point with band energies (8 atoms, 336 k-points, bands at 177 k-points, spin-polarised): 28 s on 16 vCPUs (AMD EPYC).", "Together these used 32 vCPU-minutes."]}}